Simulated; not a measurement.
{"formula": "BaYCoMnO5", "space_group": "Cm", "property": "band gap", "method": {"name": "HSE06, without phonons or spin–orbit coupling", "program": "dft", "known_error": "In our tests HSE06 left no gap in two magnets that are measured to have one of about 1 eV or more."}, "notes": ["The calculation keeps the crystal's symmetry, so it could miss a gap that needs orbitals or charges to order, or atoms to pair.", "The remaining notes are on the crystal's structure and ground state.", "r²SCAN+U can choose the wrong magnetic order, or give one to a crystal that really has none.", "With a U, an order of the d orbitals can distort a crystal far more than it really does."], "caution": "The crystal's structure or ground state is in some doubt; see the notes after the results.", "values": {"band_gap_eV": 0.0, "sizes_of_the_largest_moments_within_atomic_spheres_μB": {"Mn": 3.49, "Co": 2.39}}, "structure": {"cell": {"a": 7.813, "b": 7.776, "c": 8.54, "beta": 117.19}, "sites": [["Ba", "2a", 0, 0, 0], ["Ba", "2a", 0.4988, 0, 0.0013], ["Y", "2a", 0.2388, 0, 0.4839], ["Y", "2a", 0.7374, 0, 0.4829], ["Co", "4b", 0.3759, 0.2511, 0.2551], ["Mn", "4b", 0.109, 0.25, 0.7244], ["O", "2a", 0.0855, 0, 0.6777], ["O", "2a", 0.3999, 0, 0.3078], ["O", "2a", 0.5855, 0, 0.6773], ["O", "2a", 0.9006, 0, 0.3085], ["O", "4b", 0.1467, 0.2501, 0.303], ["O", "4b", 0.2387, 0.2501, 0.988], ["O", "4b", 0.3341, 0.25, 0.6748]], "relaxed_in": "r²SCAN+U (U = 2.3 eV on Co and 1.7 eV on Mn)", "starting_structure": "a calculated one from the Materials Project"}, "ground_state": {"method": "r²SCAN+U", "program": "dft", "energy_above_hull_meV_per_atom": 40, "band_gap_eV": 0.0, "magnetic_order": "ferrimagnetic", "kind_of_order_is_decided_in_this_method": false}, "notes_on_the_results": {"notes": ["Neither spin has a gap at the Fermi level in HSE06.", "The remaining notes are on the crystal's structure and ground state.", "The crystal's structure is within 0.1 Å of space group P4mm.", "The crystal's relaxation began in space group Fmm2 with 18 atoms in the primitive cell, and didn't keep that symmetry.", "Another structure of this formula, one from the Materials Project in space group P4/nmm, lies 31 meV per atom below the crystal.", "The crystal comes out as a metal with its U, which suits insulators: a U favours moments, and an order of charges or orbitals that would open a gap can be missed."]}, "run_times": {"this_property": ["HSE06 single point with band energies, 2 runs (18 atoms, 100 k-points, bands at 5 k-points, spin-polarised): 2.8 to 3.5 min each on 32 vCPUs (AMD EPYC).", "PBEsol+U single point, 2 runs (18 atoms, 18 k-points, spin-polarised): 16 to 24 s each on 4 vCPUs (AMD EPYC).", "PBEsol+U search for the lowest filling of the orbitals (18 atoms, 18 k-points, spin-polarised, light settings): 5.3 min on 4 vCPUs (AMD EPYC).", "Together these used 3.7 vCPU-hours."]}}